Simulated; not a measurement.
{"formula": "Y2CuZn2", "space_group": "C2/m", "property": "relaxed structure and formation energy", "method": {"name": "r²SCAN", "program": "dft", "known_error": "On alloys and other crystals with few anions or none in our tests, it missed measured formation enthalpies by 0.05 eV per atom and volumes by 1.5% on average. Its competing phases and elements may have used any of our builds. Put on one zero, their energies agreed within 0.13 meV per atom in nine of ten, but about one magnetic run in fifty ended in another state."}, "notes": ["A learned potential took the relaxation's first steps, and DFT finished it. No distortion of lower symmetry was looked for, except any that an order of spins or orbitals brings, so the crystal may be unstable against one.", "The hull is built from a list of measured and predicted phases of these elements, in the same method. Most of those were relaxed by a learned potential and then loosely by DFT, which in a few left the potential's cell as it was.", "In our tests the cohesive energies of 22 transition metals missed by 0.4 eV per atom on average, and a compound carries its elements' errors in proportion.", "The states at the Fermi level are averaged over about 0.1 eV.", "A label such as Y1 counts that element's sites, in the structure's order.", "The formation energy is relative to hcp Y (ferromagnetic in r²SCAN, unlike the real metal; the moments lower that metal by about 40 meV per Y atom), fcc Cu and hcp Zn.", "Our list of phases has no other structure of this formula, so none was compared."], "structure": {"cell": {"a": 9.867, "b": 4.417, "c": 10.554, "beta": 116.75}, "sites": [["Y", "4i", 0.0163, 0, 0.336], ["Y", "4i", 0.2, 0, 0.112], ["Cu", "4i", 0.2733, 0, 0.651], ["Zn", "4i", 0.3547, 0, 0.4364], ["Zn", "4i", 0.4963, 0, 0.1166]], "relaxed_in": "r²SCAN", "before_relaxation": {"source": "a calculated one from the Alexandria database", "space_group": "C2/m", "cell": {"a": 9.962, "b": 4.439, "c": 10.604, "beta": 116.47}, "sites": [["Y", "4i", 0.0147, 0, 0.3347], ["Y", "4i", 0.1978, 0, 0.1112], ["Cu", "4i", 0.2739, 0, 0.6525], ["Zn", "4i", 0.3543, 0, 0.4362], ["Zn", "4i", 0.4925, 0, 0.1164]]}}, "values": {"formation_energy_eV_per_atom": -0.341, "energy_above_hull_meV_per_atom": 28, "cohesive_energy_eV_per_atom": 3.36, "band_gap_eV": 0.0, "states_at_fermi_level_per_eV_per_atom": 0.71, "unenhanced_sommerfeld_coefficient_mJ_per_K2_per_mol_of_atoms": 1.67, "density_g_per_cm3": 6.02, "volume_Å3_per_atom": 20.54, "magnetic_order": "none", "dimensions_of_bonding": 3, "is_polar": false, "nearest_neighbours_Å": {"Cu–Zn": 2.48, "Y–Zn": 2.9, "Y–Cu": 2.92}, "neighbours": {"Y1": "4 Cu (1 at 2.92, 2 at 2.99 and 1 at 3.15 Å), 7 Zn at 3.01 to 3.17 Å and 4 Y (1 at 3.57, 1 at 3.62 and 2 at 3.68 Å)", "Y2": "6 Zn at 2.90 to 3.20 Å, 2 Cu at 3.26 Å and 6 Y (2 at 3.57 and 4 at 3.68 Å)", "Cu": "4 Zn (1 at 2.48, 2 at 2.50 and 1 at 2.72 Å) and 6 Y at 2.92 to 3.26 Å", "Zn1": "3 Cu (2 at 2.50 and 1 at 2.72 Å), 1 Zn at 2.56 Å and 6 Y at 3.01 to 3.17 Å", "Zn2": "1 Cu at 2.48 Å, 1 Zn at 2.49 Å (Cu–Zn–Zn 124°) and 7 Y at 2.90 to 3.20 Å"}, "shortest_distances_of_other_pairs_Å": {"Cu–Cu": 3.73}, "lowest_mixture_of_other_formulas": [{"formula": "YZn2", "space_group": "Imma", "share_of_atoms": 0.6, "formation_energy_eV_per_atom": -0.453, "structure_is_by_analogy": true}, {"formula": "YCu", "space_group": "Pnma", "share_of_atoms": 0.4, "formation_energy_eV_per_atom": -0.242, "structure_is_from": "the Materials Project"}], "energy_above_that_mixture_meV_per_atom": 28}, "notes_on_the_results": {"notes": ["No lower state came from starting with parallel or opposed spins."]}, "run_times": {"relaxation_and_ground_state": ["The learned potential PET-MAD, first guess at the structure, which DFT may not use (10 atoms): 18 s on 4 vCPUs (AMD EPYC).", "r²SCAN single point, 3 runs (10 atoms): from 13 s (162 k-points, light settings) to 42 s (64 k-points, spin-polarised) on 4 vCPUs (AMD EPYC), summing to 71 s.", "r²SCAN single point, 9 runs: from 11 s (10 atoms, 192 k-points, spin-polarised, light settings) to 30 s (20 atoms, 96 k-points, spin-polarised, light settings) on 16 vCPUs (AMD EPYC), summing to 2.5 min.", "r²SCAN relaxation (10 atoms, 200 k-points, 7 steps): 16 s on 16 vCPUs (AMD EPYC).", "r²SCAN single point with band energies (10 atoms, 240 k-points, bands at 315 k-points): 18 s on 16 vCPUs (AMD EPYC).", "Together these used 56 vCPU-minutes."]}}